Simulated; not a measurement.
{"formula": "Fr2RbTlCl6", "space_group": "Fm-3m", "property": "spin–orbit splittings at the band edges", "method": {"name": "r²SCAN with spin–orbit coupling", "program": "dft", "known_error": "In our tests on 11 semiconductors with no atom heavier than tellurium, r²SCAN's split-off energies were typically 5% under the measured ones (in Carrier and Wei, arXiv:cond-mat/0403409), while its gaps are usually too narrow, and its spin splittings have had only one test against measurement (Sakano et al., arXiv:1205.3005)."}, "notes": ["The bands, and so the gap, were made self-consistent with spin–orbit coupling, with no atom moved.", "The crystal has an inversion, which with time reversal keeps every level twofold, so no band's spins are split.", "The remaining notes are on the crystal's structure and ground state.", "Nearly all the compounds of Fr from which the hull is built are copies of like elements' compounds, so a missing competing phase is likelier than usual.", "The gap of a halide in r²SCAN+rVV10 is typically 25 to 35% too narrow, by our tests."], "structure": {"cell": {"a": 11.23}, "sites": [["Fr", "8c", 0.25, 0.25, 0.25], ["Rb", "4a", 0, 0, 0], ["Tl", "4b", 0.5, 0.5, 0.5], ["Cl", "24e", 0.2702, 0, 0]], "relaxed_in": "r²SCAN+rVV10", "starting_structure": "a guess, made by putting other elements into another crystal's structure, with its cell estimated from like compounds, by learned potentials and a fit to DFT's volumes"}, "values": {"r²SCAN_gap_without_the_coupling_eV": 3.06, "r²SCAN_gap_with_the_coupling_eV": 3.04, "valence_top_at": "L", "conduction_bottom_at": "Γ", "valence_spin_splitting_meV": 0, "valence_spin_splitting_coefficient_α_eV_Å": 0, "conduction_spin_splitting_meV": 0, "conduction_spin_splitting_coefficient_α_eV_Å": 0}, "ground_state": {"method": "r²SCAN+rVV10", "program": "dft", "energy_above_hull_meV_per_atom": 21, "magnetic_order": "none"}, "notes_on_the_results": {"notes": ["Without the coupling, neither edge is a threefold level that lies clear of the other bands, so no split-off energy is given."]}, "run_times": {"this_property": ["r²SCAN single point, 2 runs (10 atoms): 9 s (3×3×3 k-mesh) and 13 s (5×5×5 k-mesh) on 4 vCPUs (Intel Xeon).", "r²SCAN single point with band energies, 2 runs (10 atoms, 3×3×3 k-mesh): 11 s (bands at 5 k-points) and 18 s (bands at 20 k-points) on 4 vCPUs (Intel Xeon).", "r²SCAN+SOC single point with band energies (10 atoms, 3×3×3 k-mesh, with a search for the band edges over many further k-points): 58 s on 16 vCPUs (Intel Xeon).", "Together these used 19 vCPU-minutes."]}}